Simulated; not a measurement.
{"material": "perovskite SrZrO₃, as a (110) film at +2% biaxial strain", "wanted": "its permittivity, soft modes and gap, as a capacitor's dielectric", "series": ["perovskite SrMO₃, as a (110) film at +2% biaxial strain: M changes", "perovskite SrZrO₃, as a (hkl) film at +2% biaxial strain: the film's plane changes", "perovskite SrZrO₃, as a (110) film under biaxial strain: the strain changes", "perovskite AZrO₃, as a (110) film at +2% biaxial strain: A changes"], "method": "Plane-wave PAW DFT in VASP 6.6.1 (a patched build, r10 and r13), at 0 K and without spin, in a neutral periodic cell, Sr₄Zr₄O₁₂. It has a cutoff of 600 eV, mostly the GW potentials, a correction for Pulay stress, and 16 k-points, moved a quarter of a step off Γ. The learned potential PET-MAD searched for distortions from 34 shaken starts, in 2 orientations, and PBEsol relaxed its lowest 2 minima and went on from the lowest. Each functional relaxed the atoms and the lattice itself, and went on downhill wherever a vibration at Γ was unstable, alone or with a strain, whose stiffness was taken from the learned potential. So only distortions with this cell's period were tried. The film is a bulk cell with no surfaces, which can stretch and shear out of its plane. Its strain is counted from the stress-free cell's lattice in the same functional, made cubic at its own volume, and is positive in tension. Force constants are by central differences: along all 57 directions in PBEsol, and along the soft and polar ones (12 in r²SCAN+rVV10 and 13 in the LDA) in the others, with PBEsol's between the rest. Optical permittivities and Born charges are by perturbation theory, which VASP doesn't have for meta-GGAs. So each permittivity that is labelled r²SCAN+rVV10 has that functional's structure and forces, but PBEsol's optical part and Born charges on that structure. For fields of 1 MV/cm, the atoms are relaxed at fixed strain under the field's forces on their zero-field Born charges, with the symmetry that the field leaves. Gaps are on a finer mesh through Γ. A hybrid's is for the r²SCAN+rVV10 structure, as PBEsol's gap there plus the hybrid's change from it on a coarse mesh. The dielectric-dependent hybrid is PBE0 with its share of exact exchange set to 1 over PBEsol's mean optical permittivity there. In PBEsol the force constants and the relaxations in a field have a real-space grid twice as fine as the structure's, since the force on Zr is sensitive to it.", "definitions": "Permittivities are relative and at fixed strain, for one domain with classical ions at 0 K, and have no part from moving walls, hopping defects or carriers. a, b and c are the conventional axes of the ideal perovskite structure, as this cell deforms them. Where it shears them, values along a, b and c are along the three perpendicular directions that lie nearest to them. A mean is a third of the trace. A numerical range is for every force constant being 0.1 eV/Å² stiffer or softer, and a permittivity is given as over a value where a direction that carries a dipole is too flat to resolve. The permittivity between two fields is the change in electric displacement over the change in field, each applied to the relaxed cell. An axis's soft mode is the lowest transverse vibration that gives at least a tenth of the ions' permittivity along it, or else the one that gives most. Where several give about a tenth, a slight change in the forces can change which that is. Even with no strain, a film's plane can split equal vibrations, and so their share. A negative frequency is an imaginary one. A polar distortion is one that allows a polarisation which the ions on their ideal sites wouldn't, and may be only a dopant's off-centring. Shifts are from the nearest ideal sites, less the anions' mean shift. Their polarisation has no part from the electrons, and includes that of the atoms that move around a dopant or vacancy, which isn't ferroelectricity. Space groups hold within 0.012 Å, and coordinations are Hoppe's effective ones. A cell's framework is the bonds of the cations on Zr's sites, up to 1.3 times each one's mean length. The cell counts as its phase while it keeps most of the ideal framework's bonds, gains few others, and keeps roughly its shape, so it may be tilted, distorted, or rebuilt around a dopant.", "known_errors": ["Against measurements, where the first method is judged by marks that were set beforehand. In these checks alone, a cell with any polar distortion counts as having a 1/ε of 0, since none of the measured crystals is ferroelectric.", "1/ε of zirconates, hafnates, scandates and like perovskites at room temperature, in r²SCAN+rVV10, PBEsol and the LDA: 22 values are off by a mean 10%, 13% and 11%, or with signs −2.5%, −8% and −2.3% (mark 20%). That passes.", "1/ε between undoped oxides or their axes, in r²SCAN+rVV10, PBEsol and the LDA: 20 changes are off by 23%, 24% and 26% of their mean size (mark 50%); the sign is right in 20, 20 and 20 of 20 (mark 80%). That passes. Scored again afterwards, with each polar cell's own permittivity: 20 changes are off by 24%, 26% and 26% of their mean size; the sign is right in 20, 19 and 20 of 20.", "Anatase's soft mode under strain, with no measurement on strained rutile, in r²SCAN+rVV10, PBEsol and the LDA: 3 changes are off by 113%, 121% and 62% of their mean size (mark 50%); the sign is right in 3, 3 and 3 of 3 (mark 100%). That misses.", "The permittivity in a field has no check against measurements for such oxides.", "Undoped oxides' soft modes at room temperature, in r²SCAN+rVV10, PBEsol and the LDA: 11 values are off by a mean 17%, 27% and 15%, or with signs −14%, −27% and −9% (mark 15%). That misses.", "Lattice constants from rutile to RuO₂, IrO₂ and SnO₂, in r²SCAN+rVV10, PBEsol and the LDA: 6 changes are off by 10%, 17% and 16% of their mean size (mark 20%); the sign is right in 6, 6 and 6 of 6 (mark 100%). That passes.", "Undoped oxides' lattice constants at room temperature, in r²SCAN+rVV10, PBEsol and the LDA: 12 values are off by a mean 0.2%, 0.3% and 1.2%, or with signs −0.2%, −0.3% and −1.2% (mark 0.5%). That passes.", "Undoped oxides' optical permittivity, which for the first method is PBEsol's on its structure, in r²SCAN+rVV10, PBEsol and the LDA: 7 values are off by a mean 15%, 16% and 15%, or with signs 15%, 16% and 15% (mark 10%). That misses.", "Undoped oxides' gaps, mostly optical ones, in HSE06, the dielectric-dependent hybrid, r²SCAN+rVV10, PBEsol and the LDA: 18 values are off by a mean 8%, 6%, 29%, 42% and 40%, or with signs −2.6%, 3.0%, −29%, −42% and −40% (mark 10%); 11 changes are off by 38%, 20%, 38%, 48% and 43% of their mean size (mark 50%); the sign is right in 10, 11, 10, 9 and 10 of 11 (mark 80%). That passes.", "A ferroelectric cell's permittivity is that of one frozen domain. So a dopant or strain that makes it more polar can lower it here, and yet raise it at room temperature, by bringing the Curie point nearer. No such permittivity has a check against measurements.", "A finer k-mesh moved a soft mode's force constant by up to 0.1 eV/Å² in rutile, anatase and SrTiO₃, which is about 3% of a permittivity of 100, and 30% of one of 1,000. Equivalent axes can differ by as much. Four cases were repeated whole on finer meshes, which moved their gaps by under 1%.", "In the first 63 repeats in Quantum ESPRESSO, with other potentials, PBEsol's 1/ε differed by a median 3%. Soft crystals differed more: KTaO₃'s permittivity was about 330 here and 2,500 there, and BaO's 109 and 75.", "The learned potential slightly favours polar forms. Of the first 135 cells that were searched again from another seed, two ended lower, by 1 and 4 meV per formula unit. "], "static_permittivity_normal_to_the_film": {"r²SCAN+rVV10": 33.6, "PBEsol": 37.0, "LDA": 33.0}, "static_permittivity_along_a_b_c": {"r²SCAN+rVV10": [35.5, 35.5, 52.7], "PBEsol": [38.5, 38.5, 62.2], "LDA": [33.6, 33.6, 50.9]}, "mean_static_permittivity": {"r²SCAN+rVV10": 41.2, "PBEsol": 46.4, "LDA": 39.3}, "principal_static_permittivities": {"r²SCAN+rVV10": [33.6, 37.4, 52.7], "PBEsol": [37.0, 39.9, 62.2], "LDA": [33.0, 34.2, 50.9]}, "optical_permittivity_along_a_b_c": {"PBEsol on the r²SCAN+rVV10 structure": [4.68, 4.68, 4.66], "PBEsol": [4.68, 4.68, 4.66], "LDA": [4.68, 4.68, 4.65]}, "normal to the film": {"static_permittivity's_numerical_range": {"r²SCAN+rVV10": [32.8, 34.5], "PBEsol": [36.0, 38.1], "LDA": [32.2, 33.9]}, "permittivity_between_fields_of_±1_MV_per_cm": {"r²SCAN+rVV10": 33.6, "PBEsol": 37.1, "LDA": 33.6}, "polarisation_gained_in_each_field_uC_per_cm2": {"r²SCAN+rVV10": [2.89, 2.89], "PBEsol": [3.2, 3.2], "LDA": [2.89, 2.89]}, "energy_stored_in_each_field_J_per_cm3": {"r²SCAN+rVV10": [1.44, 1.44], "PBEsol": [1.59, 1.59], "LDA": [1.46, 1.46]}}, "soft_mode_along_a_b_c_per_cm": {"r²SCAN+rVV10": [137, 137, 112], "PBEsol": [134, 134, 104], "LDA": [143, 143, 108]}, "its_share_of_the_ions'_permittivity": {"r²SCAN+rVV10": [0.11, 0.11, 0.41], "PBEsol": [0.11, 0.11, 0.5], "LDA": [0.15, 0.15, 0.41]}, "the_cell's_lowest_and_highest_optical_vibration_per_cm": {"PBEsol": [92, 756]}, "gap_eV": {"r²SCAN+rVV10": 4.14, "PBEsol": 3.61, "LDA": 3.64, "HSE06": 5.19, "dielectric-dependent hybrid": 5.61}, "dielectric-dependent_hybrid's_share_of_exact_exchange": 0.214, "space_group": {"r²SCAN+rVV10": "Pnma", "PBEsol": "Pnma", "LDA": "Pnma"}, "a_b_c_A": {"r²SCAN+rVV10": [4.105, 4.105, 4.182], "PBEsol": [4.093, 4.093, 4.171], "LDA": [4.057, 4.057, 4.136]}, "angles_deg": {"r²SCAN+rVV10": [90.0, 90.0, 92.2], "PBEsol": [90.0, 90.0, 92.2], "LDA": [90.0, 90.0, 92.3]}, "volume_per_formula_unit_A3": {"r²SCAN+rVV10": 70.43, "PBEsol": 69.84, "LDA": 68.04}, "mean_polar_shift_of_Zr_along_a_b_c_A": {"r²SCAN+rVV10": [0.0, 0.0, 0.0], "PBEsol": [0.0, 0.0, 0.0], "LDA": [0.0, 0.0, 0.0]}, "mean_angle_at_the_anions_that_join_octahedra_deg": {"r²SCAN+rVV10": 156.1, "PBEsol": 155.5, "LDA": 154.6}, "as_a_film": {"normal_along_a_b_c": [0.71, 0.71, 0.0], "mean_stress_in_the_plane_GPa": {"r²SCAN+rVV10": 5.0, "PBEsol": 4.7, "LDA": 4.9}, "energy_over_the_stress-free_cell_meV_per_formula_unit": {"r²SCAN+rVV10": 41.6, "PBEsol": 38.6, "LDA": 38.7}}, "what_explains_them_in_r²SCAN+rVV10": {"by_element": {"Sr": {"mean_bond_A": 2.697, "shortest_bond_A": 2.533, "coordination": 7.9, "largest_shift_A": 0.22, "mean_PBEsol_born_charge_along_a_b_c_e": [2.5, 2.5, 2.47]}, "Zr": {"mean_bond_A": 2.111, "shortest_bond_A": 2.098, "coordination": 6.0, "largest_shift_A": 0.0, "mean_PBEsol_born_charge_along_a_b_c_e": [5.98, 5.98, 5.88]}, "O": {"largest_shift_A": 0.45, "mean_PBEsol_born_charge_along_a_b_c_e": [-2.83, -2.83, -2.78]}}, "framework's_bonds": {"ideal": 24, "lost": 0, "new": 0}, "valence_edge": {"over_the_mean_potential_at_the_oxygen_cores_eV": 121.49, "elements'_shares": {"O": 0.96}}, "conduction_edge": {"over_the_mean_potential_at_the_oxygen_cores_eV": 125.62, "elements'_shares": {"Zr": 0.85, "Sr": 0.11}}}, "changes": {"from": "perovskite SrZrO₃, as a (110) film at 0% biaxial strain", "1000 over the static permittivity normal to the film": {"r²SCAN+rVV10": 1.2, "PBEsol": 1.2, "LDA": 1.1, "methods_agree_on_the_sign": "yes"}, "1000 over the mean static permittivity": {"r²SCAN+rVV10": -4.7, "PBEsol": -4.9, "LDA": -4.5, "methods_agree_on_the_sign": "yes"}, "the permittivity between fields of ±1 MV/cm normal to the film": {"r²SCAN+rVV10": -1.6, "PBEsol": -1.4, "LDA": -0.6, "methods_agree_on_the_sign": "too close to tell"}, "the gap, in eV": {"r²SCAN+rVV10": -0.15, "PBEsol": -0.14, "LDA": -0.15, "HSE06": -0.16, "dielectric-dependent hybrid": -0.16, "methods_agree_on_the_sign": "yes"}}, "a_further_search": "A search three times as long as the first, from another seed, ended no more than 0.5 meV per formula unit lower in PBEsol.", "r²SCAN+rVV10_structure": {"cell_A": [[4.027, 4.027, 0.0], [4.182, -4.182, 0.0], [0.0, 0.0, -8.364]], "fractional_positions": {"Sr": "0.9912 0.9644 0.5000; 0.0088 0.0356 0.0000; 0.5088 0.4644 0.5000; 0.4912 0.5356 0.0000", "Zr": "0.0000 0.5000 0.7500; 0.0000 0.5000 0.2500; 0.5000 0.0000 0.7500; 0.5000 0.0000 0.2500", "O": "0.0677 0.5195 0.5000; 0.9323 0.4805 0.0000; 0.2916 0.2896 0.7868; 0.4323 0.0195 0.5000; 0.2916 0.2896 0.2132; 0.5677 0.9805 0.0000; 0.2084 0.7896 0.7868; 0.2084 0.7896 0.2132; 0.7916 0.2104 0.7132; 0.7084 0.7104 0.7132; 0.7916 0.2104 0.2868; 0.7084 0.7104 0.2868"}}, "run_times": ["a search with the learned potential PET-MAD, 3 runs (20 atoms): 70 to 97 s each on 16 vCPUs (AMD EPYC, Intel Xeon).", "PBEsol relaxation in VASP, 10 runs (20 atoms): 105 to 218 s each on 16 vCPUs (AMD EPYC, Intel Xeon).", "PBEsol forces on displaced atoms in VASP, 6 runs (20 atoms): 511 to 1,119 s each on 16 vCPUs (AMD EPYC, Intel Xeon).", "r²SCAN+rVV10 relaxation in VASP, 2 runs (20 atoms): 877 to 998 s each on 16 vCPUs (AMD EPYC).", "PBEsol permittivity and Born charges by perturbation theory in VASP, 3 runs (20 atoms): 552 to 721 s each on 16 vCPUs (AMD EPYC, Intel Xeon).", "r²SCAN+rVV10 forces on displaced atoms in VASP, 4 runs (20 atoms): 601 to 873 s each on 16 vCPUs (AMD EPYC, Intel Xeon).", "r²SCAN+rVV10 relaxation under constant forces in VASP (20 atoms): 851 s on 16 vCPUs (AMD EPYC).", "r²SCAN+rVV10 levels on a fine mesh in VASP (20 atoms): 278 s on 16 vCPUs (Intel Xeon).", "PBEsol relaxation under constant forces in VASP (20 atoms): 278 s on 16 vCPUs (AMD EPYC).", "PBEsol levels on a fine mesh in VASP, 3 runs (20 atoms): 123 to 226 s each on 16 vCPUs (AMD EPYC, Intel Xeon).", "LDA relaxation in VASP, 2 runs (20 atoms): 188 to 265 s each on 16 vCPUs (AMD EPYC).", "LDA forces on displaced atoms in VASP, 4 runs (20 atoms): 144 to 689 s each on 16 vCPUs (AMD EPYC, Intel Xeon).", "LDA permittivity and Born charges by perturbation theory in VASP (20 atoms): 569 s on 16 vCPUs (AMD EPYC).", "LDA relaxation under constant forces in VASP (20 atoms): 174 s on 16 vCPUs (AMD EPYC).", "LDA levels on a fine mesh in VASP (20 atoms): 133 s on 16 vCPUs (AMD EPYC).", "HSE06 single point in VASP, 2 runs (20 atoms): 421 to 479 s each on 32 vCPUs (AMD EPYC).", "dielectric-dependent hybrid single point in VASP (20 atoms): 502 s on 32 vCPUs (AMD EPYC)."]}